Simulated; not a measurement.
{"material": "amorphous Si₆₃La₃₇ oxide", "nominal_atomic_percent": {"La": 13.14, "O": 64.48, "Si": 22.38}, "how_its_cells_were_made": "The learned potential PET-MAD-S 1.6 cooled 6 melts of about 101 atoms (starting temperature 3700 to 4200 K) at 81 to 93 K/ps, with its pressure corrected to DFT's, to 45% of their starting temperature, and then to 300 K in a few ps. VASP, in r²SCAN+rVV10 without spin, then relaxed each glass's atoms and volume at 0 K. Springs kept the hot anions from pairing. So fast a quench leaves more disorder than a real glass has, and the composition may really crystallise or unmix.", "cell": "Number 4 of 6. One cell's values scatter about the glass's.", "atoms_in_the_cell": {"La": 12, "O": 62, "Si": 22}, "structure": {"method": "A learned potential's quench, last relaxed in r²SCAN+rVV10 by our DFT code.", "cubic_cell_side_angstrom": 11.074, "positions_angstrom": {"La": [[10.02, 8.66, 9.3], [8.31, 8.77, 5.94], [4.2, 6.83, 9.51], [3.58, 8.31, 6.22], [2.75, 1.47, 5.83], [8.62, 6.41, 3.03], [10.16, 3.8, 5.66], [3.96, 6.49, 2.49], [6.72, 9.69, 0.74], [8.12, 4.54, 8.84], [7.47, 0.94, 7.74], [5.68, 3.1, 4.4]], "O": [[5.26, 1.05, 5.6], [9.91, 1.84, 4.57], [1.21, 9.99, 1.51], [6.57, 6.36, 9.12], [1.48, 7.94, 5.51], [9.85, 3.3, 10.2], [3.81, 4.89, 4.15], [3.17, 10.63, 3.15], [6.08, 4.74, 6.5], [8.09, 8.01, 10.73], [4.19, 8.31, 3.97], [1.91, 4.25, 2.52], [9.46, 10.39, 0.98], [10.46, 8.25, 2.07], [8.56, 5.57, 6.83], [2.92, 8.64, 8.76], [1.49, 5.91, 9.34], [5.75, 4.3, 11.02], [5.69, 9.49, 6.05], [3.95, 3.35, 6.5], [10.43, 0.94, 10.05], [5.74, 8.66, 9.92], [2.77, 0.12, 9.79], [0.26, 1.61, 7.79], [10.51, 5.04, 3.29], [0.4, 5.4, 0.76], [7.07, 6.9, 5.03], [6.43, 2.56, 9.2], [0.82, 10.19, 8.33], [8.59, 2.77, 7.37], [7.95, 10.99, 10.07], [0.37, 5.92, 6.81], [5.71, 10.48, 3.53], [10.41, 8.3, 7.1], [8.06, 8.87, 2.64], [1.92, 7.51, 2.42], [7.86, 8.53, 8.21], [3.09, 10.65, 7.16], [1.44, 2.48, 10.03], [7.84, 4.48, 4.58], [0.04, 3.91, 8.29], [4.68, 9.01, 1.56], [6.38, 5.75, 2.04], [0.9, 7.83, 11.07], [7.61, 11.04, 5.41], [4.57, 4.36, 8.81], [10.03, 6.23, 9.13], [9.96, 7.23, 4.86], [0.39, 0.05, 5.77], [9.99, 10.34, 3.68], [9.46, 10.72, 7.56], [3.95, 6.15, 7.18], [8.28, 4.33, 0.93], [2.98, 6.12, 0.29], [3.45, 2.4, 3.8], [4.03, 2.31, 10.46], [1.47, 3.49, 5.06], [8.61, 1.73, 0.81], [6.27, 3.05, 2.23], [10.68, 3.12, 1.6], [2.4, 1.18, 1.1], [0.99, 0.83, 3.36]], "Si": [[1.96, 0.15, 2.25], [10.77, 0.55, 4.33], [0.95, 8.39, 1.58], [2.46, 10.17, 8.56], [0.07, 7.37, 5.98], [0.36, 4.48, 2.12], [9.15, 0.52, 10.94], [10.97, 0.08, 7.35], [4.55, 4.65, 7.17], [4.42, 9.59, 3.04], [5.18, 3.27, 9.88], [7.37, 5.5, 5.76], [11.06, 2.44, 9.26], [1.43, 6.26, 10.95], [2.62, 1.52, 10.6], [7.08, 7.86, 9.45], [6.62, 4.32, 1.34], [2.61, 3.79, 3.94], [9.5, 9.53, 2.38], [9.38, 3.14, 0.68], [6.04, 10.77, 5.14], [0.2, 5.52, 8.4]]}}, "density": {"method": "The volume that VASP's r²SCAN+rVV10 gave after the learned potential's quench.", "known_error": "It was 4% from the measured density (root mean square) in 45 oxide glasses and dense films.", "g_per_cm3": 4.01}, "thermal_conductivity": {"method": "Calculated by the harmonic theory of Allen and Feldman, in r²SCAN+rVV10 without spin, by our plane-wave PAW DFT code. That relaxed the cell's atoms again at its volume, to 0.003 eV/Å, and found its force constants by perturbation theory, at 500 eV and Γ. They were interpolated to 4×4×4 wavevectors, with the long-ranged forces of the Born charges. A mode's diffusivity sums its couplings to the others by the heat flux, and we gave that sum's delta function a Gaussian's standard deviation of 1.3 meV, which is four spacings of the lower half of the modes. The modes have Bose–Einstein statistics, and the structure is frozen at every temperature. Anharmonicity, the long free paths of sound waves, any electrons' heat and a film's interfaces are left out.", "known_error": "It usually reads low, and it failed its check on films. For about 55 bulk oxide glasses at room temperature, it gave a median 0.8 of the measured value, and 0.65 to 1.1 for eight in ten. About a quarter of those were measured as diffusivities, which we multiplied by our own heat capacities. For 19 oxide and nitride films the median was 0.8 too, but that range was 0.5 to 1.6, and it predicted the changes between one laboratory's films no better than assuming none. In–Zn and In–Ga–Zn oxides read 0.45 to 0.75, and no oxide of Hf or Zr could be checked. Other temperatures are nearly unchecked, and the cold values can be much lower still, as Si₃N₄'s was at 100 K.", "at_300_k_w_per_m_k": 0.639, "along_x_y_and_z_at_300_k_w_per_m_k": [0.612, 0.625, 0.682], "by_temperature_w_per_m_k": {"100 K": 0.34, "150 K": 0.457, "200 K": 0.538, "250 K": 0.596, "300 K": 0.639, "400 K": 0.698, "500 K": 0.735, "600 K": 0.758}}, "dielectric_response": {"method": "Perturbation theory in r²SCAN+rVV10 by our DFT code, on a shifted 2×2×2 mesh, with the ions' part from the harmonic modes at Γ. One soft mode can dominate that part in a cell.", "known_error": "These weren't themselves checked against measurements. In 356 oxide cells both constants were a median 2% above those of a method in VASP, whose static constant erred by about 25% against measured oxides. That one was 1.6 to 1.8 times too high for five of nine films with much La or Zr, and only 0.4 to 0.6 of the four highest measured constants, those of Nb₂O₅, SrTa₂O₆, LaLuO₃ and a bismuth borate.", "electronic_dielectric_constant": 2.95, "static_dielectric_constant": 9.22, "mean_born_charges_e": {"La": 3.94, "O": -1.92, "Si": 3.27}}, "run_times": ["r²SCAN+rVV10 relaxation, perturbation theory with a field and Allen–Feldman sums in our DFT code (96 atoms): 555 s on 16 vCPUs (AMD EPYC)."]}